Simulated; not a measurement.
{"what": "One F atom of 25 eV hits bare Si(100), with buckled dimers (p(2×2)), after adding 13.5 F per nm², along the normal, as an ion from a plasma would", "aimed_at": "a point 0.1 Å from the highest Si atom", "series": "Other records change one of the energy, the projectile, the angle, the aim and the surface.", "method": "Born–Oppenheimer dynamics on r²SCAN forces from plane-wave PAW DFT in VASP, at a cutoff of 400 eV, with the PAW files Si_GW, H_GW and F_GW_new, the Γ point, Gaussian smearing of 0.08 eV and no dipole correction. Our script moved the atoms by velocity Verlet, with a varying time step. The slab was relaxed in r²SCAN, to forces of 0.04 eV/Å, and starts at rest, with no thermal or zero-point motion. The F arrives as a neutral atom with 25 eV far from the surface, and stands for an ion that has been neutralised on its way in. It starts spin-polarised, and the total spin is free to change. The atoms at the slab's back are on weak springs, with friction and a mass of at least 16 daltons, so that they take up the shock as a deep solid would. Atoms over 6.1 Å to the side of the first contact have a weaker friction, which takes up what would have spread sideways, unless the projectile has touched them or they're off their sites. Spin-polarised states are tried as atoms come loose. They're also tried every 70 steps while a bond is broken. From 31 fs on, up to 32 more trials come every four steps while a recoil of B, C, N, O, S, Se, Mo or W that has been torn from its bonds has no moment, or has come back with a high spin (when a lower one is tried), and up to 20 of them every ten steps while a bond is broken and there's no spin. A torn recoil counts as loose. If a trial's state is lower, and the atom or group that gains the moment is loose, that gets the difference back as motion, having been pulled back by too high a state. Otherwise the difference is lost. Whatever comes clear of the slab is taken out of the cell, and its energy is corrected for the rest of its way by calculating it and the slab apart. The run ends 60 fs after the last atom had 1 eV or was on its way out, or at a limit of time or steps. It goes on for up to 510 fs after the hardest collision while a halogen, or a projectile heavier than He, is driven in and most of the energy is potential, since it may then rebound. If a bond has changed, an atom other than H is over 2 Å from its place, or the slab has gained or lost an atom, it's then relaxed with its back held, which is a sudden quench.", "surface": "The slab was cut from the bulk crystal, with 7 atomic layers and an H-capped back. The lowest 2 layers and their H are held. The p(2×2) buckling stands in for the real face's closely related c(4×2). The modified layer is the lowest of 15,369 structures that a search on learned potentials tried, of which r²SCAN+rVV10 in our DFT code relaxed and ranked the best. It needn't be the form that a plasma leaves. For this impact it was repeated sideways, to 2 times the area. The cell is Si₁₁₂F₃₂H₃₂, over 236 Å², and 10.9 Å thick. Here only 64 atoms count as its back, and the rest are free. Before the impact, as judged by distance, 32 of the cell's 32 F atoms are already bonded to the host (as 4 SiF, 8 SiF₂ and 4 SiF₃).", "known_errors": "This is one trajectory, and no yield or mean. The first collision changes smoothly with the aim and the energy, but what leaves and what damage stays can change wholly with a shift of a few tenths of an Å, as a real surface's vibrations would bring. The surface is undamaged, where one under a plasma is soon disordered. The electrons stay in their ground state, so an ion's neutralisation energy and any heating of the electrons are left out. Along the part of its path that lies no more than 1 Å outside the slab, Lindhard and Scharff's formula puts the projectile's loss to them at 0.6 eV (2% of its energy), which is only a rough guide for so slow an atom. The usual cells' sizes and frictions were tested with the learned potential NEP89 and a ZBL repulsion, on 780 impacts of Ar at 25 to 75 eV on 13 surfaces, against cells of about 800 to 1,500 atoms, which for the amorphous ones were wider but no deeper. The projectile's fate was the same in 97%, and the energy that it kept differed by a mean 0.4% of the impact's. Where either cell lost an atom off its top, both lost as many in about 70%. The counts of broken bonds differed by 28% of their mean. This sort of impact hasn't been checked against measurements.", "depths": "Depths count down from the host's top, which is the highest atom of its own elements in the slab at rest, outside any loose molecule, and are negative above that. Bonds are judged by distance.", "first_atoms_near_the_line_of_flight_in_r²SCAN": [{"atom": "F", "depth_Å": -0.78, "off_the_line_by_Å": 1.3, "bonded_to": "1 Si", "its_shortest_bond_Å": 1.6, "Bader_charge_e": -0.83}, {"atom": "F", "depth_Å": -0.59, "off_the_line_by_Å": 1.5, "bonded_to": "1 Si", "its_shortest_bond_Å": 1.59, "Bader_charge_e": -0.83}, {"atom": "Si", "depth_Å": 0.0, "off_the_line_by_Å": 0.1, "bonded_to": "2 Si and 2 F", "its_shortest_bond_Å": 1.59, "Bader_charge_e": 1.69}, {"atom": "Si", "depth_Å": 2.37, "off_the_line_by_Å": 0.18, "bonded_to": "4 Si", "its_shortest_bond_Å": 2.33}], "outcome_in_r²SCAN": "The F is reflected as SiF₂, with 1 Si and 1 F from the slab. Knocked off the top: SiF. Once relaxed, atoms of the slab that have moved by over 1 Å: 2 F (the deepest began 1.0 Å beneath the host's top). The furthest move is 1.91 Å. Bonds between its remaining atoms that are broken: 1 Si–F. New ones: 2 Si–F (1.59 to 1.77 Å).", "the_trajectory_in_r²SCAN": {"fs": 523, "steps": 263, "the_projectile's_greatest_depth_Å": -1.06, "its_closest_approaches_Å": {"F": 1.52, "Si": 1.11}, "what_came_clear": [{"what": "SiF₂", "through": "the top", "clear_after_fs": 374, "from_depths_Å": [0.2, -1.0], "kinetic_energy_far_away_eV": 0.46, "degrees_from_the_normal": 23, "cost_of_the_rest_of_its_way_when_taken_out_eV": 0.08, "kinetic_energy_of_spinning_and_vibrating_then_eV": 0.95}, {"what": "SiF", "through": "the top", "clear_after_fs": 406, "from_depths_Å": [0.0, -0.6], "kinetic_energy_far_away_eV": 0.25, "degrees_from_the_normal": 47, "cost_of_the_rest_of_its_way_when_taken_out_eV": 0.15, "kinetic_energy_of_spinning_and_vibrating_then_eV": 0.53}], "greatest_kinetic_energy_of_one_of_the_slab's_atoms_eV": {"Si": {"in_the_trajectory": 11.2, "from_a_head-on_collision_of_two_free_atoms": 24.07}, "F": {"in_the_trajectory": 4.4, "from_a_head-on_collision_of_two_free_atoms": 25.0}}, "where_the_energy_is_at_the_end_eV": {"the_motion_of_all_that_left": 2.19, "the_motion_of_all_that_stayed": 3.57, "potential_energy": 10.04, "taken_up_by_friction": 9.45, "lost_by_the_total's_error": -0.24}, "some_steps": {"columns": ["fs", "the projectile's depth, Å", "its kinetic energy, eV", "its nearest atom, Å", "the slab's kinetic energy, eV", "the potential energy, eV"], "rows": [[0.6, -3.34, 25.34, "F 2.86", 0.0, -0.34], [4.5, -2.71, 25.35, "F 2.32", 0.01, -0.37], [8.4, -2.08, 24.65, "F 1.85", 0.06, 0.29], [12.4, -1.47, 19.58, "Si 1.44", 0.78, 4.63], [16.3, -1.08, 2.81, "Si 1.11", 7.38, 14.93], [20.6, -1.16, 5.12, "Si 1.54", 17.81, 2.01], [29.4, -1.52, 5.42, "Si 2.35", 11.07, 8.57], [37.9, -1.77, 4.82, "F 2.20", 15.54, 4.7], [87.6, -2.35, 2.18, "Si 1.70", 8.49, 14.22], [148.4, -2.27, 0.63, "Si 1.89", 9.92, 13.15], [275.7, -2.51, 0.09, "Si 1.88", 8.48, 12.21], [373.8, -3.47, 0.72, "Si 1.87", 6.3, 11.68], [415.4, null, null, null, 4.35, 11.29], [497.2, null, null, null, 4.61, 9.35]]}}, "the_hardest_collision": {"about": "The step with the greatest force on the projectile, before anything had left. Its potential energy counts from the slab at rest and the projectile far away, and is a single point in each method on r²SCAN's structures. ", "fs": 16.3, "depth_Å": -1.08, "nearest_atom": "Si", "distance_Å": 1.11, "r²SCAN_force_eV_per_Å": 77.0, "the_projectile's_kinetic_energy_eV": 2.81, "potential_energy_eV": {"r²SCAN": 14.93, "r²SCAN+rVV10": 14.86, "PBEsol": 14.4, "RPBE": 15.78}, "the_methods'_spread": "1.38 eV, which is 6% of the impact's energy"}, "afterwards": {"about": "The slab was relaxed in r²SCAN to forces of 0.04 eV/Å, which can leave a few tenths of an eV of strain. The lasting energy is that of this slab, and of each atom or group that was taken out, relaxed and at rest, over the untouched slab's and the free projectile's. The other methods' are single points on r²SCAN's structures. One k-point couples the damage to its periodic images, so each method's value includes +0.02 eV, by which a shifted 2×2 mesh changes r²SCAN's on the same structures.", "lasting_energy_eV (negative is downhill)": {"r²SCAN": 3.9, "r²SCAN+rVV10": 4.28, "PBEsol": 3.17, "RPBE": 2.53}, "methods_on_its_sign": "they agree", "starting_places_with_no_like_atom_within_1_Å": "2 Si and 4 F", "the_furthest_moves_of_over_1_Å": ["F from 1.29 -0.11 0.78 to 3.02 0.11 -0.02", "F from 2.97 0.66 -1.01 to 2.69 1.25 -2.36"]}, "starting_structure": {"about": "36 atoms at and beneath the first contact, relaxed in r²SCAN. All places are in Cartesian Å, with x and y from the aim, and z from the host's top. The line of flight crosses x = y = 0 at z = 0.00.", "cell": [[10.872, 10.872, 0.0], [-10.872, 10.872, 0.0], [0.0, 0.0, 24.9]], "r²SCAN_gap_on_these_k-points_eV": 1.62, "atoms": ["F -1.68 -3.01 0.98", "F 3.28 2.53 0.93", "F 1.29 -0.11 0.78", "F 1.56 -3.60 0.70", "F -0.86 1.23 0.59", "F -0.97 4.36 0.53", "F 4.32 -0.94 0.50", "F -3.47 1.03 0.39", "F 2.15 4.71 0.37", "Si -0.09 -0.03 0.00", "Si -1.03 -2.13 -0.19", "Si 2.54 3.30 -0.23", "F -4.46 -3.15 -0.53", "F 1.13 2.60 -0.54", "Si 1.05 -3.25 -0.78", "F -2.50 -4.98 -0.81", "Si -4.03 1.87 -0.85", "Si -1.37 4.74 -0.96", "F 2.97 0.66 -1.01", "Si 3.97 -0.62 -1.02", "Si 2.79 -2.31 -2.12", "Si -2.49 3.08 -2.14", "Si 0.28 -4.99 -2.16", "Si -5.19 0.40 -2.23", "Si 3.51 3.65 -2.31", "Si -1.87 -1.82 -2.35", "Si -0.17 -0.07 -2.37", "Si -3.75 -0.93 -3.48", "Si -1.14 1.74 -3.52", "Si 4.38 1.84 -3.56", "Si -1.04 -3.63 -3.59", "Si 1.58 -0.97 -3.61", "Si 0.27 3.14 -4.81", "Si 2.95 0.48 -4.86", "Si -2.50 0.44 -4.92", "Si 0.29 -2.33 -5.00"]}, "run_times": ["r²SCAN relaxation in VASP (176 atoms): 3,871 s on 32 vCPUs (AMD EPYC).", "single points of a free atom or molecule in VASP, in several spin states (r²SCAN), 3 runs (1 to 3 atoms): 62 to 80 s each on 16 vCPUs (AMD EPYC, Intel Xeon).", "a leg of a r²SCAN trajectory in VASP, 11 runs (177 atoms): 5,725 to 11,066 s each on 32 vCPUs (AMD EPYC, Intel Xeon).", "single points in VASP (r²SCAN, r²SCAN+rVV10, PBEsol, RPBE), 3 runs (172 to 177 atoms): 437 to 771 s each on 32 vCPUs (AMD EPYC).", "single points of a free atom or molecule in VASP, in several spin states (r²SCAN, r²SCAN+rVV10, PBEsol, RPBE), 3 runs (1 to 3 atoms): 101 to 267 s each on 16 vCPUs (AMD EPYC).", "r²SCAN relaxation in VASP, after an impact (172 atoms): 4,885 s on 32 vCPUs (AMD EPYC).", "r²SCAN relaxation in VASP, after an impact, 2 runs (2 to 3 atoms): 142 to 280 s each on 4 vCPUs (Intel Xeon).", "single point in VASP (r²SCAN), 2 runs (172 to 176 atoms): 701 to 993 s each on 32 vCPUs (AMD EPYC).", "r²SCAN single point in VASP, with Bader's charges by critic2 (176 atoms): 1,008 s on 32 vCPUs (AMD EPYC)."]}